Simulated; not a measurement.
{"material": "amorphous Zr₀.₇Mg₀.₃O₁.₇ on 4H-SiC", "family": "amorphous insulators on GaN and silicon carbide", "design": {"channel": "4H-SiC", "host": "Zr", "guest": "Mg", "share": 0.3, "nitrogen": 0}, "what": "one cell of amorphous Zr₀.₇Mg₀.₃O₁.₇", "formula": "Mg12Zr28O68", "method": "Quenched from the melt with the learned potential PET-MAD, which also gave the vibrations, and relaxed with its cell in r²SCAN (our DFT code). The gap with vibrations is from one snapshot, so its difference from the gap at rest is noisy. A gap is at Γ. It passes over one filled level for every 20 anions, and up to as many empty ones that are spread over fewer than ten atoms. The optical permittivity is from r²SCAN in VASP.", "check_against_measurements": {"summary": "Barriers for holes were compared with 18 photoemission values from three groups, mostly of simple oxides on GaN. A change of insulator within one group's values was 0.63 eV off, against 1.03 eV for predicting no change, but among the metal oxides alone it was hardly better than predicting no change. Barriers for electrons failed the same check (1.6 eV off, no better than no change), and oxynitrides, the interface's own dipole and the other properties are unchecked.", "properties": {"barrier for holes": {"bar": "missed, with an error in a change of 0.63 eV, where 0.5 was allowed and predicting no change gives 1.03", "least_change_taken_as_resolved": "0.65 eV"}}, "failed": {"barrier for electrons": "an error in a change of 1.63 eV, against a bar of 0.50 and 1.60 for predicting no change"}}, "known_limit": "Against 12 measured cases on GaN and SiC, ten of this method's conduction edges were within about 0.8 eV, as often high as low. MgO's was about 3 eV too low, and that of an oxide of Al and Ti 1.5 eV too high. So a change in the barrier for electrons between insulators was no better than predicting none.", "caveats": ["By our own rule, a cell is partly crystallised if its cations' strongest Bragg peak is over half a perfect crystal's. Glassy ones have 0.15 to 0.4 of it, and some lie between.", "The hybrid's gaps of these glasses can miss those of real films by about 2 eV either way. Silica's is 9.9 eV against a measured 8.9 (Afanas'ev and Stesmans, 2000), and MgO's barriers on GaN are 2.3 eV for holes and 0.1 for electrons, against a measured 1.2 and 2.8 (Supardan and colleagues, 2019)."], "quench_ps": 13.8, "partly_crystallised": false, "density_g_cm3": 4.618, "optical_permittivity_zz": 3.996, "gap_ev": {"r2scan": 4.175, "hse06": 5.256, "dielectric_dependent_pbe0": 6.026, "dielectric_dependent_pbe0_with_vibrations": 5.757}, "cations": {"Mg": {"anions_around": 4.917, "median_bond_angstrom": 2.047}, "Zr": {"anions_around": 6.143, "median_bond_angstrom": 2.118}}, "largest_force_left_ev_angstrom": 0.043, "structure_from_learned_potential": {"lattice_angstrom": [[11.266, 0.0, 0.0], [0.0, 11.266, 0.0], [0.0, 0.0, 11.266]], "sites_fractional": [["O", 0.1876, 0.6046, 0.4967], ["Mg", 0.9311, 0.5914, 0.719], ["O", 0.5808, 0.0274, 0.8004], ["O", 0.3002, 0.3429, 0.4842], ["Zr", 0.6925, 0.6531, 0.8917], ["Mg", 0.7833, 0.8791, 0.0513], ["O", 0.7102, 0.8122, 0.2981], ["O", 0.2256, 0.1436, 0.4073], ["Mg", 0.2169, 0.959, 0.8472], ["O", 0.7964, 0.714, 0.725], ["O", 0.8837, 0.176, 0.5966], ["Zr", 0.6415, 0.5334, 0.4594], ["Zr", 0.9984, 0.3218, 0.6891], ["O", 0.1783, 0.7394, 0.1377], ["O", 0.1458, 0.9471, 0.5325], ["O", 0.7746, 0.3919, 0.4456], ["Zr", 0.0785, 0.8878, 0.1178], ["Zr", 0.526, 0.8445, 0.2238], ["O", 0.6941, 0.0543, 0.3668], ["O", 0.3601, 0.8541, 0.9029], ["O", 0.8535, 0.2993, 0.7837], ["O", 0.1919, 0.7144, 0.7571], ["O", 0.0373, 0.35, 0.3289], ["O", 0.6152, 0.5056, 0.7941], ["O", 0.987, 0.7438, 0.6227], ["Zr", 0.0856, 0.1736, 0.2823], ["Zr", 0.3624, 0.2845, 0.3189], ["O", 0.072, 0.5065, 0.0421], ["O", 0.0181, 0.6139, 0.3163], ["O", 0.5247, 0.4304, 0.546], ["O", 0.4899, 0.3734, 0.2063], ["O", 0.8346, 0.9656, 0.7065], ["O", 0.9371, 0.8223, 0.2348], ["Zr", 0.7794, 0.2083, 0.4302], ["Zr", 0.8223, 0.1813, 0.0774], ["Zr", 0.6968, 0.412, 0.1684], ["O", 0.8219, 0.6296, 0.4376], ["O", 0.9987, 0.2099, 0.1294], ["O", 0.4186, 0.2486, 0.6621], ["O", 0.233, 0.7957, 0.387], ["Zr", 0.753, 0.1404, 0.7401], ["O", 0.4333, 0.1108, 0.9964], ["Zr", 0.3765, 0.71, 0.783], ["Zr", 0.9285, 0.8359, 0.8203], ["O", 0.8014, 0.6865, 0.0696], ["O", 0.4686, 0.6161, 0.419], ["O", 0.8286, 0.0189, 0.1484], ["O", 0.1309, 0.9983, 0.2542], ["Zr", 0.9405, 0.4763, 0.4092], ["Mg", 0.5045, 0.7701, 0.5181], ["O", 0.2588, 0.2196, 0.19], ["Zr", 0.5546, 0.0406, 0.4871], ["Zr", 0.8372, 0.9557, 0.3156], ["Mg", 0.4639, 0.5515, 0.2439], ["O", 0.2993, 0.5061, 0.3039], ["O", 0.8263, 0.5291, 0.8549], ["Zr", 0.7964, 0.7722, 0.5564], ["Zr", 0.1685, 0.767, 0.5829], ["O", 0.3147, 0.6136, 0.9327], ["Zr", 0.9945, 0.0185, 0.6029], ["O", 0.6377, 0.8931, 0.5737], ["O", 0.6515, 0.2757, 0.0386], ["Zr", 0.2792, 0.1662, 0.5894], ["Zr", 0.7205, 0.3803, 0.893], ["O", 0.3702, 0.9473, 0.2059], ["O", 0.6225, 0.265, 0.7824], ["O", 0.8913, 0.9119, 0.4832], ["Zr", 0.1473, 0.5659, 0.8926], ["Mg", 0.9111, 0.5606, 0.0027], ["O", 0.4422, 0.7032, 0.1652], ["O", 0.6402, 0.67, 0.5633], ["Mg", 0.4764, 0.2815, 0.0503], ["O", 0.7526, 0.8336, 0.8916], ["O", 0.66, 0.1631, 0.566], ["O", 0.6059, 0.8999, 0.0802], ["Zr", 0.8294, 0.6761, 0.2474], ["Mg", 0.5083, 0.9472, 0.9496], ["Zr", 0.4513, 0.1575, 0.82], ["Mg", 0.6568, 0.8783, 0.7497], ["Mg", 0.2995, 0.0699, 0.1018], ["Zr", 0.4861, 0.4079, 0.7289], ["O", 0.2986, 0.0852, 0.7619], ["O", 0.3774, 0.0253, 0.538], ["O", 0.8483, 0.3741, 0.0383], ["O", 0.0607, 0.9495, 0.7582], ["Mg", 0.3267, 0.749, 0.0451], ["O", 0.6448, 0.5556, 0.2759], ["O", 0.3584, 0.7701, 0.613], ["Zr", 0.2922, 0.965, 0.3762], ["O", 0.1033, 0.1834, 0.6373], ["O", 0.9566, 0.8825, 0.9894], ["O", 0.5539, 0.7438, 0.8144], ["O", 0.1817, 0.9821, 0.0136], ["Mg", 0.9953, 0.3881, 0.1464], ["O", 0.7986, 0.121, 0.9134], ["O", 0.9318, 0.1159, 0.3714], ["O", 0.6523, 0.5123, 0.0173], ["O", 0.9611, 0.4635, 0.589], ["Zr", 0.1883, 0.6469, 0.2996], ["O", 0.364, 0.5348, 0.6916], ["O", 0.86, 0.492, 0.2268], ["Zr", 0.3455, 0.5152, 0.5067], ["O", 0.428, 0.3299, 0.8874], ["O", 0.4772, 0.8909, 0.3942], ["O", 0.7604, 0.2576, 0.2468], ["O", 0.0975, 0.4326, 0.7856], ["O", 0.9986, 0.6689, 0.8727], ["O", 0.4677, 0.1576, 0.3658]]}, "structure_after_r2scan": {"lattice_angstrom": [[11.061, 0.141, 0.069], [0.141, 11.395, 0.182], [0.069, 0.182, 11.228]], "sites_fractional": [["O", 0.1835, 0.6127, 0.4997], ["Mg", 0.933, 0.5804, 0.7173], ["O", 0.5851, 0.0266, 0.7949], ["O", 0.292, 0.3497, 0.4814], ["Zr", 0.6945, 0.6545, 0.8983], ["Mg", 0.7855, 0.9371, 0.0168], ["O", 0.7105, 0.8115, 0.2993], ["O", 0.2335, 0.1548, 0.3914], ["Mg", 0.2116, 0.9657, 0.845], ["O", 0.7912, 0.7133, 0.7259], ["O", 0.8753, 0.1826, 0.6058], ["Zr", 0.6378, 0.5336, 0.4564], ["Zr", 0.9927, 0.3138, 0.6973], ["O", 0.1731, 0.7545, 0.1398], ["O", 0.1386, 0.952, 0.5172], ["O", 0.7649, 0.3848, 0.4405], ["Zr", 0.0661, 0.904, 0.1153], ["Zr", 0.5283, 0.855, 0.2189], ["O", 0.6923, 0.0516, 0.3661], ["O", 0.348, 0.8521, 0.8987], ["O", 0.8557, 0.2815, 0.8086], ["O", 0.191, 0.7085, 0.7583], ["O", 0.0426, 0.3454, 0.3357], ["O", 0.5996, 0.5116, 0.8034], ["O", 0.9842, 0.7315, 0.6204], ["Zr", 0.0725, 0.1689, 0.2979], ["Zr", 0.3727, 0.2933, 0.318], ["O", 0.0818, 0.4998, 0.0383], ["O", 0.0169, 0.6032, 0.3116], ["O", 0.5191, 0.435, 0.5496], ["O", 0.5052, 0.3871, 0.2194], ["O", 0.8386, 0.9691, 0.7112], ["O", 0.9407, 0.8139, 0.2404], ["Zr", 0.7687, 0.204, 0.4378], ["Zr", 0.8307, 0.1907, 0.0826], ["Zr", 0.6942, 0.4125, 0.1741], ["O", 0.8194, 0.6208, 0.4357], ["O", 0.0114, 0.2173, 0.1363], ["O", 0.4115, 0.2573, 0.6632], ["O", 0.2328, 0.7988, 0.3886], ["Zr", 0.7501, 0.1357, 0.7531], ["O", 0.4344, 0.0978, 0.9867], ["Zr", 0.3785, 0.7099, 0.7844], ["Zr", 0.9356, 0.8226, 0.8124], ["O", 0.8085, 0.667, 0.0645], ["O", 0.4657, 0.6191, 0.4166], ["O", 0.8735, 0.0212, 0.1526], ["O", 0.134, 0.0054, 0.2533], ["Zr", 0.9375, 0.4695, 0.4099], ["Mg", 0.503, 0.767, 0.5143], ["O", 0.3166, 0.2315, 0.1662], ["Zr", 0.5531, 0.0335, 0.4908], ["Zr", 0.8348, 0.9454, 0.3158], ["Mg", 0.4661, 0.565, 0.2404], ["O", 0.298, 0.5182, 0.3006], ["O", 0.8218, 0.521, 0.8496], ["Zr", 0.7946, 0.759, 0.5519], ["Zr", 0.1659, 0.7732, 0.5851], ["O", 0.3201, 0.6112, 0.9352], ["Zr", 0.9861, 0.0214, 0.5933], ["O", 0.6394, 0.8831, 0.5732], ["O", 0.6498, 0.2776, 0.0435], ["Zr", 0.28, 0.1755, 0.5826], ["Zr", 0.7112, 0.3835, 0.8963], ["O", 0.3731, 0.9585, 0.207], ["O", 0.6216, 0.2682, 0.784], ["O", 0.8866, 0.9043, 0.4843], ["Zr", 0.1562, 0.557, 0.8845], ["Mg", 0.9163, 0.545, 0.9933], ["O", 0.4474, 0.7175, 0.1577], ["O", 0.6366, 0.6617, 0.5662], ["Mg", 0.4638, 0.2706, 0.0574], ["O", 0.7593, 0.8283, 0.8936], ["O", 0.6574, 0.1476, 0.5756], ["O", 0.6135, 0.917, 0.0778], ["Zr", 0.8302, 0.6703, 0.2384], ["Mg", 0.5061, 0.9338, 0.9394], ["Zr", 0.4486, 0.1572, 0.8185], ["Mg", 0.665, 0.8765, 0.7477], ["Mg", 0.2981, 0.0751, 0.0973], ["Zr", 0.4781, 0.4098, 0.7342], ["O", 0.2965, 0.0892, 0.757], ["O", 0.372, 0.029, 0.5336], ["O", 0.8514, 0.3728, 0.0409], ["O", 0.07, 0.9309, 0.7382], ["Mg", 0.3198, 0.7468, 0.0421], ["O", 0.6491, 0.5663, 0.2715], ["O", 0.3584, 0.7749, 0.615], ["Zr", 0.2876, 0.9654, 0.3751], ["O", 0.0999, 0.1824, 0.6294], ["O", 0.9638, 0.8821, 0.9744], ["O", 0.5524, 0.757, 0.8306], ["O", 0.174, 0.9976, 0.0108], ["Mg", 0.0059, 0.3901, 0.1534], ["O", 0.789, 0.0976, 0.9349], ["O", 0.9309, 0.1087, 0.3951], ["O", 0.6491, 0.511, 0.0218], ["O", 0.9461, 0.4517, 0.5927], ["Zr", 0.183, 0.6569, 0.2997], ["O", 0.3523, 0.5355, 0.6939], ["O", 0.8611, 0.483, 0.2323], ["Zr", 0.3401, 0.5162, 0.5062], ["O", 0.4203, 0.3251, 0.8905], ["O", 0.4776, 0.8931, 0.3936], ["O", 0.766, 0.2483, 0.2472], ["O", 0.0919, 0.4293, 0.7822], ["O", 0.9976, 0.6554, 0.8687], ["O", 0.4861, 0.1807, 0.3877]]}, "run_times": ["r²SCAN and HSE06 on the channel's crystal in our DFT code (8 atoms): 8 s on 16 vCPUs (Intel Xeon).", "melt, quench and vibrations of the glass with PET-MAD, 6 runs (108 atoms): 1,157 to 1,258 s each on 4 vCPUs (Intel Xeon).", "r²SCAN relaxation of the glass in our DFT code, 6 runs (108 atoms): 94 to 515 s each on 16 vCPUs (AMD EPYC, Intel Xeon).", "levels of the glass in our DFT code, once with HSE06 and twice with dielectric-dependent PBE0, 6 runs (108 atoms): 250 to 481 s each on 16 vCPUs (AMD EPYC).", "melt and quench of the insulator on the channel with PET-MAD, 10 runs (280 atoms): 632 to 1,877 s each on 16 vCPUs (AMD EPYC, Intel Xeon).", "r²SCAN relaxation of the stack in our DFT code, 10 runs (376 atoms): 176 to 537 s each on 16 vCPUs (AMD EPYC, Intel Xeon)."]}